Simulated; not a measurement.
{"formula": "B2O3", "space_group": "P3_121", "property": "dielectric response", "method": {"name": "r²SCAN perturbation theory, at 0 K", "program": "dft", "known_error": "In our tests against measurements, in r²SCAN, electronic permittivities of main-group and closed-shell compounds were typically 4% too high (65 crystals), and static ones under 20 were 4% off (85, mostly measured at room temperature)."}, "notes": ["The indices and the reflectance, at normal incidence, hold well below the gap and above the vibrations, and the polarisability is by Clausius and Mossotti's relation. A single permittivity is a mean over directions, and the single index and the reflectance follow from the mean electronic permittivity. The principal indices are listed lowest first, and the birefringence is their spread.", "Tensors have x along a and y in the plane of a and b, and a Born tensor is that of the atom at its site's listed position, with a row for each direction of the field. An element's sites are numbered in the structure's order.", "The listed frequencies are harmonic, at Γ and transverse, with each degenerate set given once. Stability away from Γ wasn't calculated.", "The static permittivity is for a cell that keeps its shape, so it leaves out any part from a piezoelectric strain.", "The remaining notes are on the crystal's structure and ground state.", "The gap in r²SCAN is typically 20 to 30% too narrow, by our tests."], "values": {"static_permittivity": 4.87, "electronic_permittivity": 2.69, "ionic_permittivity": 2.18, "refractive_index": 1.64, "principal_refractive_indices": [1.628, 1.646, 1.646], "birefringence": 0.018, "reflectance_below_the_gap": 0.059, "electronic_polarisability_Å3_per_formula_unit": 3.94, "static_permittivity_tensor": [[4.94, 0, 0], [0, 4.94, 0], [0, 0, 4.75]], "electronic_permittivity_tensor": [[2.71, 0, 0], [0, 2.71, 0], [0, 0, 2.65]], "born_charges_e": [{"site": "B", "mean": 2.47, "tensor": [[3.18, 0.09, -0.07], [-0.16, 1.93, -0.44], [0.32, -0.84, 2.3]]}, {"site": "O1", "mean": -1.64, "tensor": [[-1.2, 0, 0], [0, -1.8, -0.68], [0, -1.06, -1.91]]}, {"site": "O2", "mean": -1.65, "tensor": [[-1.1, -0.53, 0.03], [-0.45, -2.5, -0.55], [0.14, -0.7, -1.34]]}], "infrared_active_frequencies_cm-1": [123, 125, 217, 264, 306, 326, 543, 592, 616, 642, 695, 697, 732, 1015, 1181, 1262, 1280, 1294, 1300, 1390, 1477], "permittivity_that_each_adds": [0.12, 0.22, 0.0, 0.0, 0.04, 0.0, 0.01, 0.26, 0.07, 0.21, 0.01, 0.23, 0.0, 0.0, 0.02, 0.56, 0.0, 0.29, 0.03, 0.01, 0.1], "other_optical_frequencies_cm-1": [190, 312, 330, 617, 722, 1270, 1286], "highest_polar_longitudinal_frequency_cm-1": 1588}, "measured": ["Measured: refractive index 1.648 (hexagonal, at 589 nm, only one index listed).", "Measured: refractive index 1.648 (hexagonal, at 589 nm).", "Measured: size of the birefringence 0.033 (hexagonal).", "Measured on B2O3 (amorphous): static permittivity 3.2 (trace sodium oxide impurity)."], "structure": {"cell": {"a": 4.346, "c": 8.398}, "sites": [["B", "6c", 0.1682, 0.3977, 0.8914], ["O", "3a", 0.8398, 0, "1/3"], ["O", "6c", 0.1431, 0.5454, 0.462]], "relaxed_in": "r²SCAN", "starting_structure": "a measured one from the Crystallography Open Database"}, "ground_state": {"method": "r²SCAN", "program": "dft", "energy_above_hull_meV_per_atom": 0, "magnetic_order": "none"}, "notes_on_the_results": {"notes": ["Of the 2.18 that the ions add to the mean permittivity, 0.56 comes from the vibration at 1262 cm⁻¹ (kinetic energy 55% B and 45% O), 0.29 from that at 1294 cm⁻¹ (59% B and 41% O) and 0.26 from that at 592 cm⁻¹ (62% B and 38% O). The lowest vibration that adds 0.1 or more is at 123 cm⁻¹ (76% O and 24% B), and adds 0.12. The polar vibrations' mean frequency, weighted by what each adds and taken over inverse squares, is 296 cm⁻¹.", "The lowest optical vibration's kinetic energy is 76% O and 24% B, and the highest one's 60% B and 40% O."]}, "run_times": {"this_property": ["r²SCAN DFPT Γ-point phonons, permittivity and Born charges with their ground state (15 atoms, 81 k-points, 81-point k-mesh for the density and further k-points of its own for the field's response): 16 s on 16 vCPUs (AMD EPYC)."]}}